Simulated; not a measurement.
{"step": "Ru(cod)(CO)3* + O* → Ru(cyclo[CCH2CH2CHCHCH2CH2CH])(CO)3* + OH*", "abbreviations": {"cod": "1,5-cyclooctadiene, C8H12"}, "face": "Ru(0001)", "about": "Part of a network of reactions for the thermal atomic layer deposition of Ru on itself. The slab was cut from the crystal at rev-vdW-DF2's lattice (a = 2.711, c = 4.276 Å), and is 6.4 Å thick, with its lowest 50% of atoms held. In rev-vdW-DF2's tests of this slab with Cl, CO and an adatom, a finer k-mesh than the energies' moved an energy of adsorption by up to 0.01 eV (0.5%), a wider cell (where the site was the same) by 0.01 eV (0.6%), and more held layers by 0.07 eV (3.3%), where the percentages are of those energies' mean size.", "method": "Plane-wave PAW DFT in our DFT code. rev-vdW-DF2 made the structures and vibrations, from starts that learned potentials proposed, and r²SCAN+rVV10, optB88-vdW and RPBE are single points on those structures. optB88-vdW is close kin to rev-vdW-DF2, so their agreement shows little, and RPBE has no dispersion, so it binds large fragments too weakly. A star marks what is adsorbed. Each fragment is alone in its cell on a clean face, where a film that grows is crowded and rough. Energies are electronic, with no zero-point energy unless they say so. The slab is Ru100, with its lowest 50 atoms held, in a cell of 1.59 nm² by 25 Å, with a dipole correction. Its k-mesh is 2×2 shifted for structures and 3×3 shifted for energies, which are extrapolated from a Gaussian smearing of 0.2 eV. Each energy had a search for lower electronic states. rev-vdW-DF2's also tested for a magnet, and the other methods have spin only where it found one. Wavenumbers are with the slab held still, so by the reduced mass the stretch of a bond to one of its atoms is too low, by up to about half where that atom is much the lighter. Reactants and products are each at their lowest found, and apart, from runs that aren't among those timed here. For a metal complex that any cycle doses, a whole silane, H2, O2, O3 and N2O, that is only among the forms in which it lands from the gas. Atoms count as bonded within 1.22 times the sum of their covalent radii plus 0.1 Å, and hollows of different stacking aren't told apart.", "search": "The learned potential PET-MAD began 18 scans and 40 guesses with the bonds half made, and refined the lowest, which it also tried at 24 other places. Another learned potential climbed from 32 copies of the lowest tops. DFT tried 2 of the lowest paths, and a lower one may exist. Moves between sites and conformers are taken to be faster than the step. One calculator jumped between all these structures, which is the likely cause of any warning on its trajectory's energy.", "known_errors": ["Against 15 barriers of small molecules on Ru, Rh, Ir and NiAl, derived from measurements (three are those of functionals that match molecular beams, one of them RPBE), the mean absolute error was 0.41 eV (46% of the mean size) in rev-vdW-DF2, 0.50 (55%) in r²SCAN+rVV10, 0.35 (39%) in optB88-vdW and 0.16 (18%) in RPBE. On average rev-vdW-DF2 put the 7 from the gas 0.56 eV (77%) too low, the 5 splittings on the surface 0.29 eV (31%) too low and the 3 recombinations 0.28 eV (22%) too high. In rev-vdW-DF2, 29 differences between them of over 0.2 eV (0.87 on average) were 58% off, and 86% had the right sign. So rev-vdW-DF2 missed our pass mark (0.2 eV and 25%, with differences under 50% off and 85% right in sign). RPBE met it. Trends between faces are barely tested. No measured case had a halogen, a precursor or a large ligand, or was on Mo or a silicide.", "In all 26 whole reactions that were checked against tabulated enthalpies (of metal halides, carbonyls and RuO₄), all four methods put the way from the gaseous precursor to the film too far uphill, by a mean 1.6 to 1.9 eV a molecule (47% to 57% of the mean size). Their spread doesn't show this error, and how it's shared among the steps is unknown.", "A random 162 steps were searched again on PET-MAD alone, about three times as hard and from another seed. In rev-vdW-DF2 its top was over 0.1 eV lower (about 14% of a typical barrier) in 24, and that much higher in 11. Only 10 of the lower ones were converged saddles that lead to the products, and those were at most 0.5 eV lower.", "As a test of the program alone, VASP made r²SCAN+rVV10 single points on the same structures for 1099 steps of smaller fragments without spin. Its barriers differed from our DFT code's by a mean 0.004 eV (0.6% of their mean size), and by at most 0.03."], "outcome": "On the lowest proposed path DFT couldn't converge this step's saddle, so the barrier is only an estimate, which may be too high or too low. The top is no stationary point: DFT relaxed it with its reacting coordinates held where PET-MAD's path was highest, and with springs on any other bond within the adsorbate that was about to part. ", "reaction_energy_eV": {"rev-vdW-DF2": 0.37, "r²SCAN+rVV10": 0.36, "optB88-vdW": 0.54, "RPBE": 0.8, "range": "0.44 eV, 85% of their mean size (0.18 eV without RPBE)", "signs": "agree"}, "in_rev-vdW-DF2": {"apart": {"Ru(cod)(CO)3*": "Ru to 2 Ru; C to 3 Ru (×2); C to 2 Ru; O to 1 Ru", "O*": "O to 3 Ru", "Ru(cyclo[CCH2CH2CHCHCH2CH2CH])(CO)3*": "Ru to 3 Ru; C to 1 Ru (×2); C to 2 Ru (×3); H to 1 Ru (×3); C to 3 Ru", "OH*": "O to 3 Ru"}, "at_the_top": {"bonds_to_the_slab_Å": {"Ru1–Ru(s)": [2.58, 2.76, 2.82], "C2–Ru(s)": [2.38], "H3–Ru(s)": [1.94], "C22–Ru(s)": [1.98, 2.37], "O23–Ru(s)": [2.27], "C24–Ru(s)": [1.92], "C26–Ru(s)": [2.08], "O27–Ru(s)": [2.31], "O28–Ru(s)": [2.03, 2.04, 2.23]}, "own_bonds_Å": {"Ru1–C2": 2.22, "Ru1–C4": 2.27, "C2–C4": 1.42, "C4–C6": 1.52, "C6–C9": 1.53, "Ru1–C12": 2.25, "C9–C12": 1.51, "Ru1–C14": 2.25, "C12–C14": 1.41, "C14–C16": 1.52, "C2–C19": 1.52, "C16–C19": 1.55, "Ru1–C22": 2.2, "C22–O23": 1.23, "Ru1–C24": 2.4, "C24–O25": 1.18, "Ru1–C26": 1.99, "C26–O27": 1.23, "H3–O28": 1.22}, "bader_charge_e": -1.71, "bader_charges_e": {"Ru1": 0.61, "C2": -0.36, "C4": -0.09, "C6": 0.05, "C9": 0.06, "C12": -0.09, "C14": -0.11, "C16": 0.05, "C19": 0.04, "C22": 0.52, "O23": -1.1, "C24": 0.76, "O25": -1.11, "C26": 0.56, "O27": -1.11, "O28": -0.95}, "work_function_eV": {"clean": 5.29, "with_it": 4.67}, "d_band_centre_of_the_bonded_atoms_when_clean_eV": -1.46, "largest_move_of_a_slab_atom_Å": 0.26, "wavenumbers_cm-1": "1260i 78i 50 62 78 91 119 125 135 148 165 187 201 222 244 251 261 274 284 301 314 319 331 338 355 371 410 422 426 434 452 463 487 514 530 569 677 697 776 801 829 839 864 880 935 961 981 987 1005 1018 1056 1078 1143 1170 1184 1206 1235 1254 1269 1280 1306 1322 1330 1370 1402 1417 1428 1435 1461 1470 1501 1520 1820 2864 2898 2903 2908 2949 2963 2972 2982 3004 3060 3072"}}, "notes": ["Whatever has over nine atoms other than H is in a wider cell than the rest. Each energy is taken against its own cell's clean slab."], "doubts": ["Some of these results are doubtful; see the notes after them."], "notes_on_the_results": {"doubts": ["Ru(cod)(CO)3* has a ligand that touches its Ru only by another atom than the usual C, which is 2.65 Å away.", "Ru(cod)(CO)3* has a ligand that touches its Ru only by another atom than the usual C, which is 2.76 Å away.", "Ru(cyclo[CCH2CH2CHCHCH2CH2CH])(CO)3* has a ligand that touches its Ru only by another atom than the usual C, which is 2.72 Å away.", "Ru(cyclo[CCH2CH2CHCHCH2CH2CH])(CO)3* has a ring that lies on the slab, and holds its Ru by only one carbon, so it's well on the way to splitting."]}, "run_times": ["a search for a fragment's poses with the learned potential PET-MAD (127 atoms): 1,693 s on 16 vCPUs (Intel Xeon).", "a search for a step's saddles with the learned potential PET-MAD (128 atoms): 2,316 s on 16 vCPUs (AMD EPYC).", "rev-vdW-DF2 search for a saddle and its ends in our DFT code, with the learned potential PET-MAD choosing the steps, 2 runs (128 atoms): 1,403 to 25,362 s each on 16 vCPUs (AMD EPYC, Intel Xeon).", "rev-vdW-DF2 relaxation of a slab in our DFT code (100 atoms): 82 s on 16 vCPUs (AMD EPYC).", "rev-vdW-DF2 single point on a slab in our DFT code, with a search for lower electronic states, 3 runs (100 to 128 atoms): 47 to 1,027 s each on 16 vCPUs (AMD EPYC).", "r²SCAN+rVV10 single point on a slab in our DFT code, with a search for lower electronic states, 2 runs (100 to 128 atoms): 266 to 923 s each on 16 vCPUs (AMD EPYC, Intel Xeon).", "optB88-vdW single point on a slab in our DFT code, with a search for lower electronic states, 2 runs (100 to 128 atoms): 78 to 380 s each on 16 vCPUs (AMD EPYC, Intel Xeon).", "RPBE single point on a slab in our DFT code, with a search for lower electronic states, 2 runs (100 to 128 atoms): 54 to 140 s each on 16 vCPUs (AMD EPYC).", "searches for saddles and their ends with a learned potential, and not DFT (128 atoms): 23 s on one shared H100.", "rev-vdW-DF2 force constants of an adsorbate by finite differences in our DFT code, 5 runs (128 atoms): 1,521 to 2,799 s each on 16 vCPUs (AMD EPYC, Intel Xeon)."]}